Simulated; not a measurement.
{"material": "LaSe on 4H-SiC(000-1)", "family": "contacts to silicon carbide", "design": {"semiconductor": "4H-SiC", "face": "(000-1)", "contact": "LaSe"}, "name": "LaSe on 4H-SiC(000-1)", "semiconductor": "4H-SiC", "semiconductor_face": "(000-1)", "contact": "LaSe", "contact_structure": "relaxed from COD 1539378", "contact_space_group": "Fm-3m", "spin": "none, so any magnetic order is left out", "terminating_element": null, "segregated_element": null, "method": "Periodic cells of alternating semiconductor and contact, each with two interfaces and its own orientation of the contact, which takes the strain. The learned potential PET-MAD chose each cell's endings and arrangement. Our DFT code then relaxed all but the semiconductor's middle in r²SCAN (PAW, 480 eV). A barrier joins r²SCAN's Fermi level to the bulk's HSE06 band edges through the electrostatic potential in that middle, with spin–orbit coupling in the valence edge. It is the named face's, and the interface energy is the mean of that face's and the opposite one's. The interface energy is against the bulk semiconductor and the strained contact, whose strain energy is the learned potential's, at the chemical potentials given, which are in the middle of any range that is left free, and against the pure element for any added atoms. That with no reservoir has each cell at the potentials that favour it least, of those that the two crystals allow. A relaxation has settled once its forces are under 0.12 eV/Å and the next step promises under 0.03 eV, or once they are under 0.35 eV/Å and two steps have gained under 0.03 eV.", "check_against_measurements": {"summary": "This method failed its comparison with measurements on such contacts. Against 8 published barriers of cleanly laid or reacted contacts on bare 6H-SiC, it was 0.39 eV off (root mean square), and 0.18 eV too high on average. Seven more, on oxygen-covered 3C-SiC, were 0.71 eV too low. Over all 15, the difference between two contacts was 0.51 eV off, which is worse than the 0.41 eV of predicting none, and had the right sign in only 12 of 23 pairs that differ by 0.2 eV or more. Most compounds, and interface energies, are unchecked. The calculated gaps are 0.11 to 0.14 eV under the measured ones in Hara's thesis (Kyoto University). So these values are this method's, and aren't known to be a real contact's.", "properties": {}}, "notes": ["with one cell, the barrier is that of the arrangement found, and another search could give a different one", "on this polar face the barrier is rough, as the potential's slope in the semiconductor's middle is followed in a straight line to the face", "every interface is clean and at 0 K; the search lets the outer 3 to 4 Å of each crystal mix, which for a reactive metal can take up most or all of the contact, as that may be only 11 Å thick", "the search is short and can miss the lowest arrangement, and the barriers have no image lowering or band bending", "the k-mesh is shifted to leave out the zone's centre, so states at a band's very edge aren't sampled; a negative barrier means that the Fermi level lies in the band, and its size is rough", "VASP supplied the band edges' small steps from the k-mesh to the true extrema, and the spin–orbit shift", "the search could add or remove outer atoms, so the element that meets the contact needn't be the one that usually ends this face"], "caution": "Some of these results are doubtful; see the notes after them.", "electron_barrier_eV": 2.88, "hole_barrier_eV": 0.26, "hse06_band_gap_eV": 3.14, "interface_energy_J_per_m2": 2.09, "interface_energy_with_no_reservoir_J_per_m2": 2.41, "values_are": "means over the cells", "cells_without_a_result": 0, "barrier_standard_error_eV": 0.27, "barrier_standard_error_is": "from the 0.27 eV by which such a contact's cells usually scatter", "chemical_potentials_against_the_elements_eV": {"Si": -0.36, "C": -0.36, "La": -2.26, "Se": -2.26}, "cells": [{"contact_face": "(111)", "contact_strains_percent": [-5.8, -5.8], "area_angstrom2": 57.4, "formula": "C63La14Se13Si63", "electron_barrier_eV": 2.88, "hole_barrier_eV": 0.26, "interface_energy_J_per_m2": 2.09, "rough_electron_barrier_at_the_opposite_face_eV": 1.86, "k_mesh": [4, 4, 1], "largest_force_eV_per_angstrom": 0.03, "relaxation_settled": true, "thickest_mixed_layer_angstrom": 0.0, "contact_atoms": 27, "contact_atoms_over_3.6_angstrom_from_the_semiconductors": 20, "structure_from_the_learned_potential": {"lattice_angstrom": [[6.152, 5.327, 0.0], [-7.689, 2.664, 0.0], [3.053, 2.646, 37.143]], "species": ["Se", "Se", "Se", "Se", "La", "La", "La", "Se", "Si", "Si", "Si", "Si", "Si", "Si", "Si", "C", "C", "C", "C", "C", "C", "C", "Si", "Si", "Si", "Si", "Si", "Si", "Si", "C", "C", "C", "C", "C", "C", "C", "Si", "Si", "Si", "Si", "Si", "Si", "Si", "C", "C", "C", "C", "C", "C", "C", "Si", "Si", "Si", "Si", "Si", "Si", "Si", "C", "C", "C", "C", "C", "C", "C", "Si", "Si", "Si", "Si", "Si", "Si", "Si", "C", "C", "C", "C", "C", "C", "C", "Si", "Si", "Si", "Si", "Si", "Si", "Si", "C", "C", "C", "C", "C", "C", "C", "Si", "Si", "Si", "Si", "Si", "Si", "Si", "C", "C", "C", "C", "C", "C", "C", "Si", "Si", "Si", "Si", "Si", "Si", "Si", "C", "C", "C", "C", "C", "C", "C", "Si", "Si", "Si", "Si", "Si", "Si", "Si", "C", "C", "C", "C", "C", "C", "C", "La", "La", "La", "Se", "Se", "Se", "Se", "La", "La", "La", "La", "Se", "Se", "Se", "Se", "La", "La", "La", "La"], "cartesian_positions_angstrom": [[-1.631, 3.392, -15.208], [2.202, 2.39, -15.201], [5.577, 4.884, -15.202], [1.543, 6.225, -14.818], [0.102, 4.08, -12.966], [-5.739, 3.203, -12.959], [4.104, 6.04, -12.963], [-3.072, 5.331, -12.612], [1.552, 2.658, -10.46], [-1.532, 2.685, -10.46], [-1.551, 7.991, -10.458], [-3.074, 5.332, -10.356], [2.986, 5.284, -10.35], [-4.523, 2.615, -10.346], [0.006, 5.433, -10.348], [-1.569, 0.888, -9.838], [0.015, 3.586, -9.835], [-6.13, 3.531, -9.837], [3.069, 3.518, -9.735], [-1.566, 6.246, -9.735], [-3.036, 3.569, -9.733], [1.539, 6.22, -9.649], [-1.549, 0.887, -7.91], [0.001, 3.567, -7.909], [-6.142, 3.548, -7.909], [3.067, 3.543, -7.859], [-3.06, 3.553, -7.857], [-1.543, 6.233, -7.858], [1.538, 6.218, -7.806], [-0.0, 1.779, -7.302], [4.602, 4.449, -7.254], [-1.527, 4.45, -7.253], [-4.613, 4.43, -7.254], [-3.063, 1.781, -7.241], [-0.008, 7.117, -7.241], [1.532, 4.43, -7.241], [0.0, 1.778, -5.376], [1.534, 4.434, -5.348], [-4.614, 4.437, -5.355], [4.611, 4.445, -5.355], [-3.067, 1.778, -5.347], [-1.533, 4.443, -5.354], [-0.004, 7.113, -5.348], [-6.155, 3.558, -4.725], [3.076, 3.551, -4.723], [-3.073, 3.554, -4.724], [-1.54, 6.218, -4.724], [-1.532, 0.89, -4.725], [-0.002, 3.548, -4.724], [1.538, 6.217, -4.724], [-6.152, 3.552, -2.832], [3.076, 3.552, -2.832], [-3.076, 3.552, -2.832], [-1.538, 6.215, -2.832], [-1.538, 0.888, -2.832], [0.0, 3.552, -2.832], [1.538, 6.215, -2.832], [-4.614, 2.664, -2.209], [-3.076, 5.327, -2.209], [-1.538, 2.664, -2.209], [0.0, 5.327, -2.209], [0.0, 0.0, -2.209], [1.538, 2.664, -2.209], [3.076, 5.327, -2.209], [-4.614, 2.664, -0.315], [-3.076, 5.327, -0.315], [-1.538, 2.664, -0.315], [0.0, 5.327, -0.315], [0.0, 0.0, -0.315], [1.538, 2.664, -0.315], [3.076, 5.327, -0.315], [-6.152, 3.552, 0.315], [3.076, 3.552, 0.315], [-3.076, 3.552, 0.315], [-1.538, 6.215, 0.315], [-1.538, 0.888, 0.315], [0.0, 3.552, 0.315], [1.538, 6.215, 0.315], [-6.152, 3.552, 2.203], [3.076, 3.552, 2.203], [-3.076, 3.552, 2.203], [-1.538, 6.215, 2.203], [-1.538, 0.888, 2.203], [0.0, 3.552, 2.203], [1.538, 6.215, 2.203], [0.0, 1.776, 2.826], [1.538, 4.44, 2.826], [-4.614, 4.44, 2.826], [4.614, 4.44, 2.826], [-3.076, 1.776, 2.826], [-1.538, 4.44, 2.826], [0.0, 7.103, 2.826], [0.0, 1.774, 4.727], [1.543, 4.442, 4.73], [-4.612, 4.443, 4.728], [4.616, 4.436, 4.728], [-3.082, 1.779, 4.729], [-1.542, 4.438, 4.728], [-0.0, 7.096, 4.729], [-6.147, 3.546, 5.343], [3.081, 3.556, 5.359], [-3.083, 3.553, 5.36], [-1.537, 6.207, 5.36], [-1.545, 0.886, 5.343], [0.001, 3.556, 5.342], [1.537, 6.214, 5.365], [0.005, 3.563, 7.234], [-6.143, 3.536, 7.234], [-1.555, 0.883, 7.235], [1.537, 6.213, 7.273], [-1.543, 6.194, 7.269], [3.093, 3.553, 7.269], [-3.089, 3.562, 7.27], [-7.694, 2.663, 7.805], [-1.535, 2.662, 7.807], [1.537, 2.656, 7.806], [0.012, 5.328, 7.893], [3.065, 5.332, 7.894], [-4.616, 2.649, 7.894], [-3.077, 5.325, 7.902], [-0.041, 0.014, 9.679], [1.542, 2.618, 9.679], [-1.504, 2.687, 9.682], [-0.022, 5.338, 9.838], [3.076, 5.299, 9.84], [-4.594, 2.675, 9.84], [-3.077, 5.324, 9.899], [-0.004, 3.529, 10.356], [-1.517, 0.891, 10.357], [-6.17, 3.565, 10.358], [-1.539, 6.263, 10.393], [3.031, 3.524, 10.395], [-3.033, 3.523, 10.396], [1.537, 6.213, 10.595], [-0.552, 7.483, 12.312], [1.478, 3.761, 12.313], [-2.49, 2.045, 12.31], [-0.02, 1.764, 14.282], [-0.714, 5.564, 14.55], [3.205, 4.587, 14.565], [-4.074, 3.157, 14.546], [5.431, 4.863, 16.411], [1.521, 6.215, 16.432], [2.251, 2.258, 16.414], [-1.59, 3.492, 16.385], [-6.15, 2.678, 18.314], [-2.28, 1.304, 18.261], [-3.101, 5.284, 18.232], [0.69, 4.013, 18.262], [3.049, 4.417, 20.06], [-0.854, 5.764, 20.156], [0.002, 1.816, 20.167], [-3.821, 3.048, 20.157]]}, "structure_relaxed_in_r2scan": {"lattice_angstrom": [[6.152, 5.327, 0.0], [-7.689, 2.664, 0.0], [3.073, 2.654, 37.228]], "species": ["Se", "Se", "Se", "Se", "La", "La", "La", "Se", "Si", "Si", "Si", "Si", "Si", "Si", "Si", "C", "C", "C", "C", "C", "C", "C", "Si", "Si", "Si", "Si", "Si", "Si", "Si", "C", "C", "C", "C", "C", "C", "C", "Si", "Si", "Si", "Si", "Si", "Si", "Si", "C", "C", "C", "C", "C", "C", "C", "Si", "Si", "Si", "Si", "Si", "Si", "Si", "C", "C", "C", "C", "C", "C", "C", "Si", "Si", "Si", "Si", "Si", "Si", "Si", "C", "C", "C", "C", "C", "C", "C", "Si", "Si", "Si", "Si", "Si", "Si", "Si", "C", "C", "C", "C", "C", "C", "C", "Si", "Si", "Si", "Si", "Si", "Si", "Si", "C", "C", "C", "C", "C", "C", "C", "Si", "Si", "Si", "Si", "Si", "Si", "Si", "C", "C", "C", "C", "C", "C", "C", "Si", "Si", "Si", "Si", "Si", "Si", "Si", "C", "C", "C", "C", "C", "C", "C", "La", "La", "La", "Se", "Se", "Se", "Se", "La", "La", "La", "La", "Se", "Se", "Se", "Se", "La", "La", "La", "La"], "cartesian_positions_angstrom": [[-1.586, 3.412, -15.248], [2.189, 2.33, -15.221], [5.538, 4.9, -15.233], [1.546, 6.223, -14.918], [0.133, 4.062, -12.879], [-5.779, 3.164, -12.864], [4.112, 6.076, -12.869], [-3.069, 5.33, -12.589], [1.554, 2.649, -10.47], [-1.531, 2.688, -10.47], [-1.56, 7.988, -10.465], [-3.074, 5.33, -10.325], [2.956, 5.26, -10.358], [-4.489, 2.6, -10.349], [-0.001, 5.467, -10.356], [-1.58, 0.884, -9.859], [0.016, 3.595, -9.86], [-6.122, 3.52, -9.859], [3.065, 3.508, -9.724], [-1.571, 6.251, -9.721], [-3.027, 3.569, -9.719], [1.538, 6.218, -9.631], [-1.556, 0.883, -7.919], [0.004, 3.573, -7.919], [-6.136, 3.542, -7.918], [3.067, 3.539, -7.851], [-3.056, 3.554, -7.848], [-1.546, 6.234, -7.849], [1.538, 6.218, -7.795], [0.001, 1.778, -7.324], [4.601, 4.45, -7.249], [-1.523, 4.45, -7.248], [-4.613, 4.427, -7.248], [-3.061, 1.78, -7.234], [-0.008, 7.117, -7.234], [1.533, 4.429, -7.235], [0.0, 1.777, -5.381], [1.533, 4.432, -5.345], [-4.616, 4.435, -5.352], [4.609, 4.446, -5.352], [-3.066, 1.778, -5.345], [-1.531, 4.442, -5.352], [-0.005, 7.113, -5.344], [-6.156, 3.558, -4.727], [3.076, 3.55, -4.724], [-3.073, 3.555, -4.724], [-1.54, 6.218, -4.724], [-1.531, 0.891, -4.727], [-0.002, 3.546, -4.727], [1.538, 6.217, -4.726], [-6.152, 3.552, -2.832], [3.076, 3.552, -2.832], [-3.076, 3.552, -2.832], [-1.538, 6.215, -2.832], [-1.538, 0.888, -2.832], [0.0, 3.552, -2.832], [1.538, 6.215, -2.832], [-4.614, 2.664, -2.209], [-3.076, 5.327, -2.209], [-1.538, 2.664, -2.209], [0.0, 5.327, -2.209], [0.0, 0.0, -2.209], [1.538, 2.664, -2.209], [3.076, 5.327, -2.209], [-4.614, 2.664, -0.315], [-3.076, 5.327, -0.315], [-1.538, 2.664, -0.315], [0.0, 5.327, -0.315], [0.0, 0.0, -0.315], [1.538, 2.664, -0.315], [3.076, 5.327, -0.315], [-6.152, 3.552, 0.315], [3.076, 3.552, 0.315], [-3.076, 3.552, 0.315], [-1.538, 6.215, 0.315], [-1.538, 0.888, 0.315], [0.0, 3.552, 0.315], [1.538, 6.215, 0.315], [-6.152, 3.552, 2.203], [3.076, 3.552, 2.203], [-3.076, 3.552, 2.203], [-1.538, 6.215, 2.203], [-1.538, 0.888, 2.203], [0.0, 3.552, 2.203], [1.538, 6.215, 2.203], [0.0, 1.776, 2.826], [1.538, 4.44, 2.826], [-4.614, 4.44, 2.826], [4.614, 4.44, 2.826], [-3.076, 1.776, 2.826], [-1.538, 4.44, 2.826], [0.0, 7.103, 2.826], [-0.001, 1.776, 4.724], [1.542, 4.442, 4.724], [-4.612, 4.442, 4.723], [4.615, 4.436, 4.723], [-3.08, 1.778, 4.724], [-1.542, 4.439, 4.723], [-0.001, 7.098, 4.724], [-6.147, 3.548, 5.34], [3.08, 3.555, 5.355], [-3.082, 3.553, 5.356], [-1.537, 6.209, 5.355], [-1.544, 0.885, 5.34], [0.0, 3.557, 5.34], [1.538, 6.215, 5.356], [0.005, 3.561, 7.226], [-6.146, 3.539, 7.225], [-1.552, 0.886, 7.226], [1.537, 6.213, 7.254], [-1.546, 6.198, 7.258], [3.092, 3.552, 7.257], [-3.087, 3.564, 7.258], [-7.692, 2.664, 7.808], [-1.536, 2.663, 7.81], [1.537, 2.66, 7.807], [0.013, 5.331, 7.884], [3.065, 5.336, 7.885], [-4.618, 2.649, 7.885], [-3.077, 5.326, 7.902], [-0.044, 0.021, 9.674], [1.541, 2.617, 9.672], [-1.498, 2.69, 9.676], [-0.026, 5.331, 9.813], [3.086, 5.302, 9.814], [-4.599, 2.685, 9.814], [-3.076, 5.327, 9.877], [-0.006, 3.527, 10.357], [-1.516, 0.892, 10.358], [-6.17, 3.569, 10.356], [-1.54, 6.256, 10.388], [3.038, 3.527, 10.39], [-3.039, 3.53, 10.389], [1.536, 6.214, 10.597], [-0.497, 7.432, 12.244], [1.497, 3.841, 12.247], [-2.557, 2.032, 12.241], [-0.02, 1.757, 14.403], [-0.737, 5.631, 14.671], [3.151, 4.536, 14.697], [-4.03, 3.127, 14.665], [5.449, 4.873, 16.449], [1.53, 6.221, 16.489], [2.255, 2.259, 16.451], [-1.58, 3.481, 16.397], [-6.151, 2.674, 18.398], [-2.269, 1.313, 18.328], [-3.085, 5.281, 18.284], [0.68, 4.005, 18.337], [3.052, 4.408, 20.12], [-0.856, 5.766, 20.264], [-0.0, 1.81, 20.288], [-3.82, 3.056, 20.25]]}}], "notes_on_the_results": {"notes": ["at hole barriers under 0.48 eV the Fermi level is inside r²SCAN's own valence band, whose holes may hold the barrier up", "the search could add or remove atoms at the chemical potentials given, as if from a reservoir, and the interface energy includes what that gained; had the two crystals been their only source, with pure elements left over, the same cells would give 2.41 J/m², or less if those elements reacted in turn"]}, "run_times": ["structure search with the learned potential PET-MAD, 3 runs (153 to 196 atoms): 630 to 819 s each on 16 vCPUs (AMD EPYC).", "r²SCAN relaxation in our DFT code (153 atoms): 113 s on 16 vCPUs (Intel Xeon).", "r²SCAN single point in our DFT code (153 atoms): 337 s on 16 vCPUs (Intel Xeon)."]}